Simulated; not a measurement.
{"formula": "Cs2PbSnI6", "space_group": "P4/mmm", "property": "relaxed structure and formation energy", "method": {"name": "r²SCAN+rVV10", "program": "dft"}, "notes": ["A learned potential took the relaxation's first steps, and DFT finished it. No distortion of lower symmetry was looked for, except any that an order of spins or orbitals brings, so the crystal may be unstable against one.", "The values with spin–orbit coupling rest on a further run, with no atom moved. All the others leave it out. In our tests on four compounds of Pb, formation energies lay 0.12 eV per atom below measured enthalpies on average without the coupling, and 0.03 below with it.", "The hull is built from a list of measured and predicted phases of these elements, in the same method. Most of those were relaxed by a learned potential and then loosely by DFT, which in a few left the potential's cell as it was.", "Without spin–orbit coupling, which lowers free atoms of Tl, Pb, Bi and Po, the cohesive energy is too high.", "A label such as I1 counts that element's sites, in the structure's order.", "The formation energy is relative to bcc Cs, fcc Pb, grey Sn and solid I₂.", "Our list of phases has no other structure of this formula, so none was compared.", "Its two gaps alone don't show whether spin–orbit coupling has inverted the bands.", "Without spin–orbit coupling, the gap in r²SCAN+rVV10 of a compound of Pb, Bi or Po can be far wider than the real one, as it is in PbTe and Bi₂Te₃.", "With spin–orbit coupling a gap in r²SCAN+rVV10 is usually too narrow, unless the bands are inverted, so it needn't be nearer the real one than the gap without."], "values": {"formation_energy_eV_per_atom": -1.087, "energy_above_hull_meV_per_atom": 46, "cohesive_energy_eV_per_atom": 2.77, "band_gap_eV": 0.76, "gap_is_direct": true, "least_direct_gap_eV": 0.76, "density_g_per_cm3": 4.68, "volume_Å3_per_atom": 48.01, "magnetic_order": "none", "formation_energy_with_spin_orbit_eV_per_atom": -1.053, "band_gap_with_spin_orbit_eV": 0.06, "least_direct_gap_with_spin_orbit_eV": 0.06, "dimensions_of_bonding": 3, "is_polar": false, "nearest_neighbours_Å": {"Sn–I": 3.07, "Pb–I": 3.11, "Cs–I": 4.37}, "neighbours": {"Cs": "12 I (4 at 4.37, 4 at 4.40 and 4 at 4.41 Å) [CsI₁₂ cuboctahedron]", "Pb": "6 I (4 at 3.11 and 2 at 3.14 Å) [PbI₆ octahedron]", "Sn": "6 I (2 at 3.07 and 4 at 3.11 Å) [SnI₆ octahedron]", "I1": "2 Sn at 3.11 Å (180° apart) and 4 Cs at 4.37 Å", "I2": "2 Pb at 3.11 Å (180° apart) and 4 Cs at 4.41 Å", "I3": "1 Sn at 3.07 Å, 1 Pb at 3.14 Å (Sn–I–Pb 180°) and 4 Cs at 4.40 Å"}, "lowest_mixture_of_other_formulas": [{"formula": "CsPbI3", "space_group": "Pnma", "share_of_atoms": 0.5, "formation_energy_eV_per_atom": -1.196, "structure_is_from": "the Materials Project"}, {"formula": "CsSnI3", "space_group": "Pnma", "share_of_atoms": 0.5, "formation_energy_eV_per_atom": -1.071, "structure_is_from": "the Materials Project"}], "energy_above_that_mixture_meV_per_atom": 46}, "measured": ["Measured on Cs2SnPbI6 (alloy, Pnma): band gap 1.35 eV (film, optical absorption onset).", "Measured on CsPb0.5Sn0.5I3 (alloy, Pnma): band gap 1.34 eV (film, optical absorption)."], "structure": {"cell": {"a": 6.217, "c": 12.422}, "sites": [["Cs", "2g", 0, 0, 0.2522], ["Pb", "1c", 0.5, 0.5, 0], ["Sn", "1d", 0.5, 0.5, 0.5], ["I", "2e", 0, 0.5, 0.5], ["I", "2f", 0, 0.5, 0], ["I", "2h", 0.5, 0.5, 0.2529]], "relaxed_in": "r²SCAN+rVV10", "before_relaxation": {"source": "a calculated one from the Alexandria database", "space_group": "P4/mmm", "cell": {"a": 6.334, "c": 12.664}, "sites": [["Cs", "2g", 0, 0, 0.2524], ["Pb", "1c", 0.5, 0.5, 0], ["Sn", "1d", 0.5, 0.5, 0.5], ["I", "2e", 0, 0.5, 0.5], ["I", "2f", 0, 0.5, 0], ["I", "2h", 0.5, 0.5, 0.253]]}}, "notes_on_the_results": {"notes": ["Through its 6 I, Pb shares corners with 4 Pb (Pb–I–Pb 180°) and 2 Sn. Through its 6 I, Sn shares corners with 2 Pb and 4 Sn (Sn–I–Sn 180°). That count leaves out Cs.", "No moments survive from a start with parallel spins.", "The band gap is direct, at M."], "on_the_method": {"known_error": "On compounds with a large volume per atom in our tests, it missed measured formation enthalpies by 0.06 eV per atom and volumes by 1.7% on average. Its competing phases and elements may have used any of our builds. Put on one zero, their energies agreed within 0.13 meV per atom in nine of ten, but about one magnetic run in fifty ended in another state."}}, "run_times": {"relaxation_and_ground_state": ["The learned potential PET-MAD, first guess at the structure, which DFT may not use (10 atoms): 17 s on 4 vCPUs (AMD EPYC).", "r²SCAN+rVV10 single point, 2 runs (10 atoms): 9 s (32 k-points) and 18 s (18 k-points, spin-polarised) on 4 vCPUs (Intel Xeon).", "r²SCAN+rVV10 relaxation (10 atoms, 18 k-points, 6 steps): 32 s on 4 vCPUs (Intel Xeon).", "r²SCAN+rVV10 relaxation (10 atoms, 72 k-points, 4 steps): 10 s on 16 vCPUs (Intel Xeon).", "r²SCAN+rVV10 single point with band energies (10 atoms, 72 k-points, bands at 45 k-points): 21 s on 16 vCPUs (Intel Xeon).", "r²SCAN+rVV10 single point with band energies (10 atoms, 72 k-points, bands at 3 k-points): 17 s on 4 vCPUs (Intel Xeon).", "r²SCAN+rVV10+SOC single point with band energies, 2 runs (10 atoms, 32 k-points): 15 s (bands at 8 k-points) and 36 s (with a search for the band edges over many further k-points) on 16 vCPUs (Intel Xeon).", "Together these used 28 vCPU-minutes."]}}